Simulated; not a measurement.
{"formula": "Ge4SeS3", "space_group": "P-1", "property": "band gap", "method": {"name": "HSE06, without phonons or spin–orbit coupling, but for the values that name the coupling", "program": "dft", "known_error": "In our tests on 150 semiconductors to which it gave 1 to 4 eV, HSE06 missed the measured gap by 0.3 eV on average, and was up to about 1 eV too narrow in ionic ones."}, "values": {"band_gap_eV": 1.63, "gap_type": "direct", "valence_top_at": "Γ", "conduction_bottom_at": "Γ", "least_direct_gap_eV": 1.63, "band_gap_with_spin_orbit_eV": 1.62}, "structure": {"cell": {"a": 5.772, "b": 5.772, "c": 11.264, "alpha": 101.97, "beta": 101.65, "gamma": 101.43}, "sites": [["Ge", "2i", 0.114, 0.2517, 0.117], ["Ge", "2i", 0.2436, 0.624, 0.6295], ["Ge", "2i", 0.2426, 0.8628, 0.3712], ["Ge", "2i", 0.3783, 0.2492, 0.8776], ["Se", "2i", 0.2989, 0.2984, 0.3498], ["S", "2i", 0.194, 0.2135, 0.6569], ["S", "2i", 0.2077, 0.6945, 0.1495], ["S", "2i", 0.2967, 0.8087, 0.8512]], "relaxed_in": "r²SCAN+rVV10", "starting_structure": "an ordered model of a disordered alloy, made by putting other elements into a structure from the Materials Project or the Crystallography Open Database and relaxing it with the learned potential PET-OMat"}, "ground_state": {"method": "r²SCAN+rVV10", "program": "dft", "energy_above_hull_meV_per_atom": 27, "band_gap_eV": 1.24, "magnetic_order": "none"}, "notes_on_the_results": {"notes": ["The gap with spin–orbit coupling is HSE06's, less the 0.01 eV that the coupling takes from the gap in r²SCAN on this structure."]}, "run_times": {"this_property": ["HSE06 single point with band energies (16 atoms, 60 k-points, bands at 6 k-points): 42 s on 32 vCPUs (AMD EPYC).", "r²SCAN single point, 2 runs (16 atoms): 17 s (32 k-points) and 72 s (120 k-points) on 4 vCPUs (Intel Xeon).", "r²SCAN single point with band energies (16 atoms, 32 k-points, bands at 139 k-points): 3 s on one H100 GPU.", "r²SCAN single point with band energies, 2 runs (16 atoms, 32 k-points): 23 s (bands at 15 k-points) and 28 s (bands at 52 k-points) on 4 vCPUs (Intel Xeon 6975P-C).", "r²SCAN+SOC single point with band energies (16 atoms, 32 k-points, with a search for the band edges over many further k-points): 23 s on 16 vCPUs (AMD EPYC).", "Together these used 38 vCPU-minutes and 3 s of an H100.", "Of these, the runs added for a study of the band edges with spin–orbit coupling (methods run: r²SCAN, r²SCAN+SOC) used 15 vCPU-minutes and 3 s of an H100.", "A calculation may also rest on runs that weren't added for it."]}}